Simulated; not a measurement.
{"formula": "Mg8PtGa2", "space_group": "C2/m", "property": "optical response and colour of a metal", "method": {"name": "r²SCAN", "program": "dft", "known_error": "In our tests on 21 metals, its reflectance near 633 nm missed the measured one by 4 percentage points in the median, but by 19 to 28 in copper, TiN and AuAl₂, and in an earlier test by 38 in VN."}, "notes": ["The spectrum is that of independent particles, without local fields or spin–orbit coupling. The free electrons' damping isn't calculated, but taken as 0.1 eV. The transitions between bands are smeared by 0.1 eV, and their lifetimes, which would smooth peaks and dips, are left out.", "A reflectance is a flat surface's at normal incidence, and the colour is that of its mirror reflection in daylight. They and ε are means over polarisations. The film is free-standing and has that mean ε, and the sunlight is AM1.5G. The sphere is far smaller than the wavelength, and a value for a range is a mean over photon energy.", "The lowest plasmon is taken as the first energy at which ε₁ rises through zero with an ε₂ under 2, or under 5 if that zero is sharp. The strongest peak of energy loss can lie far higher. Over 8 eV ε₁ often grazes zero, so the plasmon can be many eV wide, and another zero could have counted. Its energy hasn't been tested against measurement."], "structure": {"cell": {"a": 15.474, "b": 4.566, "c": 6.674, "beta": 114.01}, "sites": [["Mg", "4i", 0.1018, 0, 0.4307], ["Mg", "4i", 0.1603, 0, 0.9289], ["Mg", "4i", 0.3132, 0, 0.7385], ["Mg", "4i", 0.4798, 0, 0.2099], ["Pt", "2a", 0, 0, 0], ["Ga", "4i", 0.3211, 0, 0.3239]], "relaxed_in": "r²SCAN", "starting_structure": "a calculated one from the Alexandria database"}, "values": {"unscreened_plasma_energy_of_free_electrons_eV": 5.02, "least_unscreened_plasma_energy_over_polarisations_eV": 4.49, "polarisation_of_plasmon_and_onset": "in the direction in which the crystal conducts best", "lowest_plasmon_eV": 12.5, "interband_onset_eV": null, "reflectance_percent": {"450 nm": 74, "550 nm": 73, "633 nm": 71, "650 nm": 71}, "permittivity_at_633_nm": {"ε1": -16, "ε2": 33}, "interband_ε2": {"0.5 eV": 70, "0.75 eV": 40, "1 eV": 30, "1.25 eV": 40, "1.5 eV": 45, "2 eV": 32, "3 eV": 10, "5 eV": 2.9}, "plasmonic_quality_−ε1/ε2_at_633_nm": 0.48, "colour_CIELAB": {"L*": 88, "a*": -1, "b*": -1, "C*": 1}, "sunlight_absorbed_by_an_opaque_piece_percent": 29, "daylight_through_a_10_nm_film_percent": 14, "width_of_hyperbolic_range_eV": 0.0, "absorption_of_a_small_sphere_in_water_um2_per_um3": {"400 to 700 nm": 9.9, "700 to 1350 nm": 3.3}, "mean_interband_ε2_from_800_to_2500_nm": 42}, "ground_state": {"method": "r²SCAN", "program": "dft", "energy_above_hull_meV_per_atom": 23, "magnetic_order": "none"}, "notes_on_the_results": {"notes": ["The free electrons' plasma energy is 5.02 eV (5.5 at 12° from a, 5.1 along b and 4.5 at 12° from c). The plasmon is given for light polarised in the direction in which the crystal conducts best. That polarisation's ε₁ first rises through zero at 1.03 eV, but with an ε₂ of 32 that is too damped to count as a plasmon. The lowest zero that is sharp, or has little loss, is the plasmon at 12.50 eV.", "Up to 8 eV, the mean ε₂ of the transitions between bands has a local peak of 46 at 1.5 eV. For light polarised in the direction in which the crystal conducts best, the ε₂ of the transitions between bands is already over 1 at 0.3 eV, the lowest energy that is looked at, so no onset is given. A clear window, in which it stays under 1 just above the plasmon, is looked for only where the plasmon lies under 5 eV.", "At 633 nm, depending on the polarisation, the reflectance runs from 70 to 73%, a contrast of 3 points.", "The absorption of a small sphere of it in water has no strong, clear peak between 0.5 and 5 eV, but rises to 150 μm² per μm³ by 5 eV. The sphere's plasmon needs ε₁ near −3.5 and a small ε₂.", "From 1.03 eV to 1.59 eV, ε₁ is negative for one polarisation and positive for another. But to count as hyperbolic it has to be larger in size than ε₂ in both, and no such range is 0.05 eV wide. Within that stretch it comes nearest at 1.44 eV, where ε is −15 + 47i at 13° from a and 16 + 48i along b."]}, "run_times": {"this_property": ["r²SCAN single point with independent-particle optics (11 atoms, 320 k-points, 80-point k-mesh for the optics, 132 bands, k·p interpolation between the k-points): 33 s on 16 vCPUs (AMD EPYC)."]}}